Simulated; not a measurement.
{"series": "A free film of Hf0.5Zr0.5O2 with faces that come from the fluorite cube's {100}, 3 layers of cations thick, at its crystal's own lattice, bare", "what_changes": "the phase and its face", "about": "These values are gathered from the members' own records, and the series may have further members that aren't given here. A pair of members is compared in the methods that have both. The methods disagree on it if two put it in opposite orders, each by more than any stated margin, and it's otherwise too close to tell if one is within that margin. Signs are counted likewise. A percentage is null where the mean size is within the margin. Agreement between methods doesn't show that they're right.", "quantities": [{"quantity": "the mean surface energy of its two faces, in J/m²", "methods_and_checks": ["Single points, in VASP unless another code is named, on r²SCAN+rVV10 structures that the learned potential PET-MAD searched, at 0 K with static nuclei. One-shot HSE06 is HSE06's energy and levels on r²SCAN+rVV10's orbitals, without self-consistency. r²SCAN+rVV10's bare surface energies, as means over Wulff shapes, against 17 measured on oxides, nearly all by calorimetry on powders: 28% off on average (our mark is 25%), and 7 are too large in size; the changes between them are 79% off (mark 50%), and 37 of 49 go the right way. This missed our marks. The measurements disagree too: monoclinic ZrO2 has 3.45 J/m² by its heat of solution (Radha et al., 2009), and 1.93 by that of adsorbing water (Drazin and Castro, 2015). r²SCAN+rVV10's shifts of the outer atoms, against 18 from diffraction on TiO2, Al2O3, MgO and ZnO: 64% off on average (our mark is 40%), and 12 are too large in size; 16 of 18 have the right sign. This missed our marks. A search with twice the effort, from another seed, found a lower form, by over 0.02 J/m², in 0 of 40 bare films that keep their phase. The largest gain was 0.00 J/m², or 0% of their mean surface energy. The records give the forms so found, but a film with no such start may have missed as much."], "members": [{"member": "antipolar orthorhombic (Pbca), (100)", "note": "A film that we count as having left this phase is 0.73 J/m² lower in r²SCAN+rVV10. Any faces with which it leaves its phase are passed over, so its faces needn't be those that it has at other thicknesses. Its cut leaves two unlike faces.", "r²SCAN+rVV10": 2.511, "r²SCAN": 2.255, "PBEsol": 2.11, "LDA": 2.364, "one-shot HSE06": 2.113, "HSE06": 2.107}, {"member": "monoclinic (P2₁/c), (001)", "note": "A film that we count as having left this phase is 0.28 J/m² lower in r²SCAN+rVV10. Any faces with which it leaves its phase are passed over, so its faces needn't be those that it has at other thicknesses.", "r²SCAN+rVV10": 2.103, "r²SCAN": 1.864, "PBEsol": 1.783, "LDA": 2.054, "one-shot HSE06": 1.738, "HSE06": 1.736}, {"member": "monoclinic (P2₁/c), (010)", "note": "A film that we count as having left this phase is 0.44 J/m² lower in r²SCAN+rVV10. Any faces with which it leaves its phase are passed over, so its faces needn't be those that it has at other thicknesses.", "r²SCAN+rVV10": 2.383, "r²SCAN": 2.142, "PBEsol": 2.031, "LDA": 2.295, "one-shot HSE06": 1.997, "HSE06": 1.993}, {"member": "monoclinic (P2₁/c), (100)", "note": "A film that we count as having left this phase is 0.61 J/m² lower in r²SCAN+rVV10. Any faces with which it leaves its phase are passed over, so its faces needn't be those that it has at other thicknesses. Its cut leaves two unlike faces.", "r²SCAN+rVV10": 2.418, "r²SCAN": 2.193, "PBEsol": 2.077, "LDA": 2.311, "one-shot HSE06": 2.072, "HSE06": 2.068}, {"member": "polar orthorhombic (Pca2₁), (001)", "note": "A film that we count as having left this phase is 0.79 J/m² lower in r²SCAN+rVV10. Its faces have over 11 μC/cm² of uncancelled charge. Any faces with which it leaves its phase are passed over, so its faces needn't be those that it has at other thicknesses."}, {"member": "polar orthorhombic (Pca2₁), (010)", "note": "A film that we count as having left this phase is 0.71 J/m² lower in r²SCAN+rVV10. Any faces with which it leaves its phase are passed over, so its faces needn't be those that it has at other thicknesses. Its cut leaves two unlike faces.", "r²SCAN+rVV10": 2.474, "r²SCAN": 2.224, "PBEsol": 2.078, "LDA": 2.33, "one-shot HSE06": 2.086, "HSE06": 2.081}, {"member": "polar orthorhombic (Pca2₁), (100)", "note": "A film that we count as having left this phase is 0.50 J/m² lower in r²SCAN+rVV10. Any faces with which it leaves its phase are passed over, so its faces needn't be those that it has at other thicknesses.", "r²SCAN+rVV10": 2.25, "r²SCAN": 1.991, "PBEsol": 1.877, "LDA": 2.141, "one-shot HSE06": 1.842, "HSE06": 1.838}, {"member": "tetragonal (P4₂/nmc), (001)", "r²SCAN+rVV10": 1.65, "r²SCAN": 1.387, "PBEsol": 1.349, "LDA": 1.646, "one-shot HSE06": 1.254, "HSE06": 1.255}, {"member": "tetragonal (P4₂/nmc), (110)", "note": "It has left its phase, as it was cut."}], "agreement": {"margin": 0.02, "all methods": {"on_each_member's_sign": {"agree": 7, "disagree": 0}, "on_each_pair's_order": {"agree": 19, "disagree": 0, "too_close_to_tell": 2}}, "r²SCAN against r²SCAN+rVV10": {"on_each_member's_sign": {"agree": 7, "disagree": 0}, "on_each_pair's_order": {"agree": 21, "disagree": 0}, "mean_difference": -0.248, "mean_absolute_difference_as_percent_of_the_mean_size": 11.0, "mean_absolute_difference_in_changes_between_members_as_percent_of_their_mean_size": 4.8}, "PBEsol against r²SCAN+rVV10": {"on_each_member's_sign": {"agree": 7, "disagree": 0}, "on_each_pair's_order": {"agree": 20, "disagree": 0, "too_close_to_tell": 1}, "mean_difference": -0.355, "mean_absolute_difference_as_percent_of_the_mean_size": 15.7, "mean_absolute_difference_in_changes_between_members_as_percent_of_their_mean_size": 13.9}, "LDA against r²SCAN+rVV10": {"on_each_member's_sign": {"agree": 7, "disagree": 0}, "on_each_pair's_order": {"agree": 19, "disagree": 0, "too_close_to_tell": 2}, "mean_difference": -0.0926, "mean_absolute_difference_as_percent_of_the_mean_size": 4.1, "mean_absolute_difference_in_changes_between_members_as_percent_of_their_mean_size": 18.3}, "one-shot HSE06 against r²SCAN+rVV10": {"on_each_member's_sign": {"agree": 7, "disagree": 0}, "on_each_pair's_order": {"agree": 20, "disagree": 0, "too_close_to_tell": 1}, "mean_difference": -0.384, "mean_absolute_difference_as_percent_of_the_mean_size": 17.0, "mean_absolute_difference_in_changes_between_members_as_percent_of_their_mean_size": 7.5}, "HSE06 against r²SCAN+rVV10": {"on_each_member's_sign": {"agree": 7, "disagree": 0}, "on_each_pair's_order": {"agree": 20, "disagree": 0, "too_close_to_tell": 1}, "mean_difference": -0.387, "mean_absolute_difference_as_percent_of_the_mean_size": 17.2, "mean_absolute_difference_in_changes_between_members_as_percent_of_their_mean_size": 7.6}}}, {"quantity": "the film's energy over the compound's usual crystal, in meV per cation", "methods_and_checks": ["Single points, in VASP unless another code is named, on r²SCAN+rVV10 structures that the learned potential PET-MAD searched, at 0 K with static nuclei. One-shot HSE06 is HSE06's energy and levels on r²SCAN+rVV10's orbitals, without self-consistency. r²SCAN+rVV10's bare surface energies, as means over Wulff shapes, against 17 measured on oxides, nearly all by calorimetry on powders: 28% off on average (our mark is 25%), and 7 are too large in size; the changes between them are 79% off (mark 50%), and 37 of 49 go the right way. This missed our marks. The measurements disagree too: monoclinic ZrO2 has 3.45 J/m² by its heat of solution (Radha et al., 2009), and 1.93 by that of adsorbing water (Drazin and Castro, 2015). r²SCAN+rVV10's shifts of the outer atoms, against 18 from diffraction on TiO2, Al2O3, MgO and ZnO: 64% off on average (our mark is 40%), and 12 are too large in size; 16 of 18 have the right sign. This missed our marks. A search with twice the effort, from another seed, found a lower form, by over 0.02 J/m², in 0 of 40 bare films that keep their phase. The largest gain was 0.00 J/m², or 0% of their mean surface energy. The records give the forms so found, but a film with no such start may have missed as much."], "members": [{"member": "antipolar orthorhombic (Pbca), (100)", "note": "A film that we count as having left this phase is 0.73 J/m² lower in r²SCAN+rVV10. Any faces with which it leaves its phase are passed over, so its faces needn't be those that it has at other thicknesses. Its cut leaves two unlike faces.", "r²SCAN+rVV10": 1407.5, "r²SCAN": 1285.3, "PBEsol": 1205.2, "LDA": 1331.5, "one-shot HSE06": 1220.7, "HSE06": 1218.3}, {"member": "monoclinic (P2₁/c), (001)", "note": "A film that we count as having left this phase is 0.28 J/m² lower in r²SCAN+rVV10. Any faces with which it leaves its phase are passed over, so its faces needn't be those that it has at other thicknesses.", "r²SCAN+rVV10": 1164.7, "r²SCAN": 1032.0, "PBEsol": 986.9, "LDA": 1137.1, "one-shot HSE06": 962.1, "HSE06": 960.9}, {"member": "monoclinic (P2₁/c), (010)", "note": "A film that we count as having left this phase is 0.44 J/m² lower in r²SCAN+rVV10. Any faces with which it leaves its phase are passed over, so its faces needn't be those that it has at other thicknesses.", "r²SCAN+rVV10": 1317.1, "r²SCAN": 1183.7, "PBEsol": 1122.1, "LDA": 1268.3, "one-shot HSE06": 1103.5, "HSE06": 1101.2}, {"member": "monoclinic (P2₁/c), (100)", "note": "A film that we count as having left this phase is 0.61 J/m² lower in r²SCAN+rVV10. Any faces with which it leaves its phase are passed over, so its faces needn't be those that it has at other thicknesses. Its cut leaves two unlike faces.", "r²SCAN+rVV10": 1380.3, "r²SCAN": 1251.8, "PBEsol": 1185.6, "LDA": 1319.7, "one-shot HSE06": 1182.7, "HSE06": 1181.0}, {"member": "polar orthorhombic (Pca2₁), (001)", "note": "A film that we count as having left this phase is 0.79 J/m² lower in r²SCAN+rVV10. Its faces have over 11 μC/cm² of uncancelled charge. Any faces with which it leaves its phase are passed over, so its faces needn't be those that it has at other thicknesses.", "r²SCAN+rVV10": 1439.6, "r²SCAN": 1320.4, "PBEsol": 1253.9, "LDA": 1377.7, "one-shot HSE06": 1254.4, "HSE06": 1252.9}, {"member": "polar orthorhombic (Pca2₁), (010)", "note": "A film that we count as having left this phase is 0.71 J/m² lower in r²SCAN+rVV10. Any faces with which it leaves its phase are passed over, so its faces needn't be those that it has at other thicknesses. Its cut leaves two unlike faces.", "r²SCAN+rVV10": 1406.1, "r²SCAN": 1283.6, "PBEsol": 1203.8, "LDA": 1331.0, "one-shot HSE06": 1219.0, "HSE06": 1216.6}, {"member": "polar orthorhombic (Pca2₁), (100)", "note": "A film that we count as having left this phase is 0.50 J/m² lower in r²SCAN+rVV10. Any faces with which it leaves its phase are passed over, so its faces needn't be those that it has at other thicknesses.", "r²SCAN+rVV10": 1232.3, "r²SCAN": 1111.0, "PBEsol": 1051.1, "LDA": 1179.2, "one-shot HSE06": 1043.4, "HSE06": 1041.7}, {"member": "tetragonal (P4₂/nmc), (001)", "r²SCAN+rVV10": 974.6, "r²SCAN": 853.4, "PBEsol": 826.3, "LDA": 962.5, "one-shot HSE06": 794.3, "HSE06": 793.5}, {"member": "tetragonal (P4₂/nmc), (110)", "note": "It has left its phase, as it was cut.", "r²SCAN+rVV10": 996.2, "r²SCAN": 860.7, "PBEsol": 832.1, "LDA": 986.6, "one-shot HSE06": 777.7, "HSE06": 776.5}], "agreement": {"margin": 3.0, "all methods": {"on_each_member's_sign": {"agree": 9, "disagree": 0}, "on_each_pair's_order": {"agree": 34, "disagree": 1, "too_close_to_tell": 1}}, "r²SCAN against r²SCAN+rVV10": {"on_each_member's_sign": {"agree": 9, "disagree": 0}, "on_each_pair's_order": {"agree": 35, "disagree": 0, "too_close_to_tell": 1}, "mean_difference": -126.0, "mean_absolute_difference_as_percent_of_the_mean_size": 10.0, "mean_absolute_difference_in_changes_between_members_as_percent_of_their_mean_size": 3.5}, "PBEsol against r²SCAN+rVV10": {"on_each_member's_sign": {"agree": 9, "disagree": 0}, "on_each_pair's_order": {"agree": 35, "disagree": 0, "too_close_to_tell": 1}, "mean_difference": -183.0, "mean_absolute_difference_as_percent_of_the_mean_size": 14.6, "mean_absolute_difference_in_changes_between_members_as_percent_of_their_mean_size": 10.2}, "LDA against r²SCAN+rVV10": {"on_each_member's_sign": {"agree": 9, "disagree": 0}, "on_each_pair's_order": {"agree": 35, "disagree": 0, "too_close_to_tell": 1}, "mean_difference": -47.2, "mean_absolute_difference_as_percent_of_the_mean_size": 3.8, "mean_absolute_difference_in_changes_between_members_as_percent_of_their_mean_size": 14.4}, "one-shot HSE06 against r²SCAN+rVV10": {"on_each_member's_sign": {"agree": 9, "disagree": 0}, "on_each_pair's_order": {"agree": 34, "disagree": 1, "too_close_to_tell": 1}, "mean_difference": -196.0, "mean_absolute_difference_as_percent_of_the_mean_size": 15.6, "mean_absolute_difference_in_changes_between_members_as_percent_of_their_mean_size": 7.5}, "HSE06 against r²SCAN+rVV10": {"on_each_member's_sign": {"agree": 9, "disagree": 0}, "on_each_pair's_order": {"agree": 34, "disagree": 1, "too_close_to_tell": 1}, "mean_difference": -197.0, "mean_absolute_difference_as_percent_of_the_mean_size": 15.7, "mean_absolute_difference_in_changes_between_members_as_percent_of_their_mean_size": 7.5}}}, {"quantity": "the film's gap, in eV", "methods_and_checks": ["Single points, in VASP unless another code is named, on r²SCAN+rVV10 structures that the learned potential PET-MAD searched, at 0 K with static nuclei. One-shot HSE06 is HSE06's energy and levels on r²SCAN+rVV10's orbitals, without self-consistency. The crystals' ionisation energies in HSE06, one-shot or self-consistent, against 9 from photoemission on oxides and GaN: 7% off on average (our mark is 10%), and 3 are too large in size; the changes between them are 71% off (mark 50%), and 24 of 27 go the right way. This missed our marks. A search with twice the effort, from another seed, found a lower form, by over 0.02 J/m², in 0 of 40 bare films that keep their phase. The largest gain was 0.00 J/m², or 0% of their mean surface energy. The records give the forms so found, but a film with no such start may have missed as much. One-shot gaps are wider than self-consistent ones by 10% in TiO2, 32% in CeO2, and within 5% of them in our other compounds that had both."], "members": [{"member": "antipolar orthorhombic (Pbca), (100)", "note": "A film that we count as having left this phase is 0.73 J/m² lower in r²SCAN+rVV10. Any faces with which it leaves its phase are passed over, so its faces needn't be those that it has at other thicknesses. Its cut leaves two unlike faces.", "r²SCAN+rVV10": 3.9, "one-shot HSE06": 5.08, "HSE06": 4.96}, {"member": "monoclinic (P2₁/c), (001)", "note": "A film that we count as having left this phase is 0.28 J/m² lower in r²SCAN+rVV10. Any faces with which it leaves its phase are passed over, so its faces needn't be those that it has at other thicknesses.", "r²SCAN+rVV10": 4.0, "one-shot HSE06": 5.21, "HSE06": 5.08}, {"member": "monoclinic (P2₁/c), (010)", "note": "A film that we count as having left this phase is 0.44 J/m² lower in r²SCAN+rVV10. Any faces with which it leaves its phase are passed over, so its faces needn't be those that it has at other thicknesses.", "r²SCAN+rVV10": 4.07, "one-shot HSE06": 5.27, "HSE06": 5.16}, {"member": "monoclinic (P2₁/c), (100)", "note": "A film that we count as having left this phase is 0.61 J/m² lower in r²SCAN+rVV10. Any faces with which it leaves its phase are passed over, so its faces needn't be those that it has at other thicknesses. Its cut leaves two unlike faces.", "r²SCAN+rVV10": 3.24, "one-shot HSE06": 4.3, "HSE06": 4.19}, {"member": "polar orthorhombic (Pca2₁), (001)", "note": "A film that we count as having left this phase is 0.79 J/m² lower in r²SCAN+rVV10. Its faces have over 11 μC/cm² of uncancelled charge. Any faces with which it leaves its phase are passed over, so its faces needn't be those that it has at other thicknesses.", "r²SCAN+rVV10": 2.52, "one-shot HSE06": 3.56, "HSE06": 3.34}, {"member": "polar orthorhombic (Pca2₁), (010)", "note": "A film that we count as having left this phase is 0.71 J/m² lower in r²SCAN+rVV10. Any faces with which it leaves its phase are passed over, so its faces needn't be those that it has at other thicknesses. Its cut leaves two unlike faces.", "r²SCAN+rVV10": 3.91, "one-shot HSE06": 5.09, "HSE06": 4.97}, {"member": "polar orthorhombic (Pca2₁), (100)", "note": "A film that we count as having left this phase is 0.50 J/m² lower in r²SCAN+rVV10. Any faces with which it leaves its phase are passed over, so its faces needn't be those that it has at other thicknesses.", "r²SCAN+rVV10": 3.75, "one-shot HSE06": 4.96, "HSE06": 4.86}, {"member": "tetragonal (P4₂/nmc), (001)", "r²SCAN+rVV10": 4.14, "one-shot HSE06": 5.38, "HSE06": 5.26}, {"member": "tetragonal (P4₂/nmc), (110)", "note": "It has left its phase, as it was cut.", "r²SCAN+rVV10": 4.37, "one-shot HSE06": 5.61, "HSE06": 5.49}], "agreement": {"margin": 0.05, "all methods": {"on_each_member's_sign": {"agree": 9, "disagree": 0}, "on_each_pair's_order": {"agree": 35, "disagree": 0, "too_close_to_tell": 1}}, "one-shot HSE06 against r²SCAN+rVV10": {"on_each_member's_sign": {"agree": 9, "disagree": 0}, "on_each_pair's_order": {"agree": 35, "disagree": 0, "too_close_to_tell": 1}, "mean_difference": 1.17, "mean_absolute_difference_as_percent_of_the_mean_size": 31.2, "mean_absolute_difference_in_changes_between_members_as_percent_of_their_mean_size": 13.2}, "HSE06 against r²SCAN+rVV10": {"on_each_member's_sign": {"agree": 9, "disagree": 0}, "on_each_pair's_order": {"agree": 35, "disagree": 0, "too_close_to_tell": 1}, "mean_difference": 1.05, "mean_absolute_difference_as_percent_of_the_mean_size": 27.8, "mean_absolute_difference_in_changes_between_members_as_percent_of_their_mean_size": 17.0}}}, {"quantity": "the crystal's ionisation energy through the film's faces, as their mean, in eV", "methods_and_checks": ["Single points, in VASP unless another code is named, on r²SCAN+rVV10 structures that the learned potential PET-MAD searched, at 0 K with static nuclei. One-shot HSE06 is HSE06's energy and levels on r²SCAN+rVV10's orbitals, without self-consistency. The crystals' ionisation energies in HSE06, one-shot or self-consistent, against 9 from photoemission on oxides and GaN: 7% off on average (our mark is 10%), and 3 are too large in size; the changes between them are 71% off (mark 50%), and 24 of 27 go the right way. This missed our marks. A search with twice the effort, from another seed, found a lower form, by over 0.02 J/m², in 0 of 40 bare films that keep their phase. The largest gain was 0.00 J/m², or 0% of their mean surface energy. The records give the forms so found, but a film with no such start may have missed as much. One-shot gaps are wider than self-consistent ones by 10% in TiO2, 32% in CeO2, and within 5% of them in our other compounds that had both."], "members": [{"member": "antipolar orthorhombic (Pbca), (100)", "note": "A film that we count as having left this phase is 0.73 J/m² lower in r²SCAN+rVV10. Any faces with which it leaves its phase are passed over, so its faces needn't be those that it has at other thicknesses. Its cut leaves two unlike faces.", "r²SCAN+rVV10": 7.83, "one-shot HSE06": 8.59, "HSE06": 8.6}, {"member": "monoclinic (P2₁/c), (001)", "note": "A film that we count as having left this phase is 0.28 J/m² lower in r²SCAN+rVV10. Any faces with which it leaves its phase are passed over, so its faces needn't be those that it has at other thicknesses.", "r²SCAN+rVV10": 7.6, "one-shot HSE06": 8.34, "HSE06": 8.33}, {"member": "monoclinic (P2₁/c), (010)", "note": "A film that we count as having left this phase is 0.44 J/m² lower in r²SCAN+rVV10. Any faces with which it leaves its phase are passed over, so its faces needn't be those that it has at other thicknesses.", "r²SCAN+rVV10": 7.69, "one-shot HSE06": 8.42, "HSE06": 8.42}, {"member": "monoclinic (P2₁/c), (100)", "note": "A film that we count as having left this phase is 0.61 J/m² lower in r²SCAN+rVV10. Any faces with which it leaves its phase are passed over, so its faces needn't be those that it has at other thicknesses. Its cut leaves two unlike faces.", "r²SCAN+rVV10": 7.4, "one-shot HSE06": 8.14, "HSE06": 8.13}, {"member": "polar orthorhombic (Pca2₁), (001)", "note": "A film that we count as having left this phase is 0.79 J/m² lower in r²SCAN+rVV10. Its faces have over 11 μC/cm² of uncancelled charge. Any faces with which it leaves its phase are passed over, so its faces needn't be those that it has at other thicknesses."}, {"member": "polar orthorhombic (Pca2₁), (010)", "note": "A film that we count as having left this phase is 0.71 J/m² lower in r²SCAN+rVV10. Any faces with which it leaves its phase are passed over, so its faces needn't be those that it has at other thicknesses. Its cut leaves two unlike faces.", "r²SCAN+rVV10": 7.71, "one-shot HSE06": 8.47, "HSE06": 8.48}, {"member": "polar orthorhombic (Pca2₁), (100)", "note": "A film that we count as having left this phase is 0.50 J/m² lower in r²SCAN+rVV10. Any faces with which it leaves its phase are passed over, so its faces needn't be those that it has at other thicknesses.", "r²SCAN+rVV10": 7.75, "one-shot HSE06": 8.5, "HSE06": 8.5}, {"member": "tetragonal (P4₂/nmc), (001)", "r²SCAN+rVV10": 7.99, "one-shot HSE06": 8.7, "HSE06": 8.71}, {"member": "tetragonal (P4₂/nmc), (110)", "note": "It has left its phase, as it was cut."}], "agreement": {"margin": 0.05, "all methods": {"on_each_member's_sign": {"agree": 7, "disagree": 0}, "on_each_pair's_order": {"agree": 19, "disagree": 0, "too_close_to_tell": 2}}, "one-shot HSE06 against r²SCAN+rVV10": {"on_each_member's_sign": {"agree": 7, "disagree": 0}, "on_each_pair's_order": {"agree": 19, "disagree": 0, "too_close_to_tell": 2}, "mean_difference": 0.741, "mean_absolute_difference_as_percent_of_the_mean_size": 9.6, "mean_absolute_difference_in_changes_between_members_as_percent_of_their_mean_size": 9.6}, "HSE06 against r²SCAN+rVV10": {"on_each_member's_sign": {"agree": 7, "disagree": 0}, "on_each_pair's_order": {"agree": 19, "disagree": 0, "too_close_to_tell": 2}, "mean_difference": 0.743, "mean_absolute_difference_as_percent_of_the_mean_size": 9.6, "mean_absolute_difference_in_changes_between_members_as_percent_of_their_mean_size": 10.9}}}, {"quantity": "the mean surface stress, in N/m", "methods_and_checks": ["Single points, in VASP unless another code is named, on r²SCAN+rVV10 structures that the learned potential PET-MAD searched, at 0 K with static nuclei. One-shot HSE06 is HSE06's energy and levels on r²SCAN+rVV10's orbitals, without self-consistency. It hasn't been checked against measurements. A search with twice the effort, from another seed, found a lower form, by over 0.02 J/m², in 0 of 40 bare films that keep their phase. The largest gain was 0.00 J/m², or 0% of their mean surface energy. The records give the forms so found, but a film with no such start may have missed as much."], "members": [{"member": "antipolar orthorhombic (Pbca), (100)", "note": "A film that we count as having left this phase is 0.73 J/m² lower in r²SCAN+rVV10. Any faces with which it leaves its phase are passed over, so its faces needn't be those that it has at other thicknesses. Its cut leaves two unlike faces.", "r²SCAN+rVV10": -0.85}, {"member": "monoclinic (P2₁/c), (001)", "note": "A film that we count as having left this phase is 0.28 J/m² lower in r²SCAN+rVV10. Any faces with which it leaves its phase are passed over, so its faces needn't be those that it has at other thicknesses.", "r²SCAN+rVV10": 2.13}, {"member": "monoclinic (P2₁/c), (010)", "note": "A film that we count as having left this phase is 0.44 J/m² lower in r²SCAN+rVV10. Any faces with which it leaves its phase are passed over, so its faces needn't be those that it has at other thicknesses.", "r²SCAN+rVV10": -0.26}, {"member": "monoclinic (P2₁/c), (100)", "note": "A film that we count as having left this phase is 0.61 J/m² lower in r²SCAN+rVV10. Any faces with which it leaves its phase are passed over, so its faces needn't be those that it has at other thicknesses. Its cut leaves two unlike faces.", "r²SCAN+rVV10": 0.23}, {"member": "polar orthorhombic (Pca2₁), (001)", "note": "A film that we count as having left this phase is 0.79 J/m² lower in r²SCAN+rVV10. Its faces have over 11 μC/cm² of uncancelled charge. Any faces with which it leaves its phase are passed over, so its faces needn't be those that it has at other thicknesses."}, {"member": "polar orthorhombic (Pca2₁), (010)", "note": "A film that we count as having left this phase is 0.71 J/m² lower in r²SCAN+rVV10. Any faces with which it leaves its phase are passed over, so its faces needn't be those that it has at other thicknesses. Its cut leaves two unlike faces.", "r²SCAN+rVV10": -0.78}, {"member": "polar orthorhombic (Pca2₁), (100)", "note": "A film that we count as having left this phase is 0.50 J/m² lower in r²SCAN+rVV10. Any faces with which it leaves its phase are passed over, so its faces needn't be those that it has at other thicknesses.", "r²SCAN+rVV10": -0.37}, {"member": "tetragonal (P4₂/nmc), (001)", "r²SCAN+rVV10": 1.91}, {"member": "tetragonal (P4₂/nmc), (110)", "note": "It has left its phase, as it was cut."}]}, {"quantity": "the vacuum's level beside the polarisation's negative face, over that beside its positive one, in eV", "methods_and_checks": ["Single points, in VASP unless another code is named, on r²SCAN+rVV10 structures that the learned potential PET-MAD searched, at 0 K with static nuclei. One-shot HSE06 is HSE06's energy and levels on r²SCAN+rVV10's orbitals, without self-consistency. It hasn't been checked against measurements. A search with twice the effort, from another seed, found a lower form, by over 0.02 J/m², in 0 of 40 bare films that keep their phase. The largest gain was 0.00 J/m², or 0% of their mean surface energy. The records give the forms so found, but a film with no such start may have missed as much."], "members": [{"member": "polar orthorhombic (Pca2₁), (001)", "note": "A film that we count as having left this phase is 0.79 J/m² lower in r²SCAN+rVV10. Its faces have over 11 μC/cm² of uncancelled charge. Any faces with which it leaves its phase are passed over, so its faces needn't be those that it has at other thicknesses.", "r²SCAN+rVV10": 2.39, "r²SCAN": 2.4, "PBEsol": 2.17, "LDA": 2.17}, {"member": "polar orthorhombic (Pca2₁), (100)", "note": "A film that we count as having left this phase is 0.50 J/m² lower in r²SCAN+rVV10. Any faces with which it leaves its phase are passed over, so its faces needn't be those that it has at other thicknesses.", "r²SCAN+rVV10": 0.12, "r²SCAN": 0.12, "PBEsol": 0.09, "LDA": 0.1}], "agreement": {"margin": 0.05, "all methods": {"on_each_member's_sign": {"agree": 2, "disagree": 0}, "on_each_pair's_order": {"agree": 1, "disagree": 0}}, "r²SCAN against r²SCAN+rVV10": {"on_each_member's_sign": {"agree": 2, "disagree": 0}, "on_each_pair's_order": {"agree": 1, "disagree": 0}, "mean_difference": 0.005, "mean_absolute_difference_as_percent_of_the_mean_size": 0.4, "mean_absolute_difference_in_changes_between_members_as_percent_of_their_mean_size": 0.4}, "PBEsol against r²SCAN+rVV10": {"on_each_member's_sign": {"agree": 2, "disagree": 0}, "on_each_pair's_order": {"agree": 1, "disagree": 0}, "mean_difference": -0.125, "mean_absolute_difference_as_percent_of_the_mean_size": 10.0, "mean_absolute_difference_in_changes_between_members_as_percent_of_their_mean_size": 8.4}, "LDA against r²SCAN+rVV10": {"on_each_member's_sign": {"agree": 2, "disagree": 0}, "on_each_pair's_order": {"agree": 1, "disagree": 0}, "mean_difference": -0.12, "mean_absolute_difference_as_percent_of_the_mean_size": 9.6, "mean_absolute_difference_in_changes_between_members_as_percent_of_their_mean_size": 8.8}}}, {"quantity": "the polar shift in the film's middle, as a percentage of the crystal's", "methods_and_checks": ["Single points, in VASP unless another code is named, on r²SCAN+rVV10 structures that the learned potential PET-MAD searched, at 0 K with static nuclei. One-shot HSE06 is HSE06's energy and levels on r²SCAN+rVV10's orbitals, without self-consistency. It hasn't been checked against measurements. A search with twice the effort, from another seed, found a lower form, by over 0.02 J/m², in 0 of 40 bare films that keep their phase. The largest gain was 0.00 J/m², or 0% of their mean surface energy. The records give the forms so found, but a film with no such start may have missed as much."], "members": [{"member": "polar orthorhombic (Pca2₁), (001)", "note": "A film that we count as having left this phase is 0.79 J/m² lower in r²SCAN+rVV10. Its faces have over 11 μC/cm² of uncancelled charge. Any faces with which it leaves its phase are passed over, so its faces needn't be those that it has at other thicknesses.", "r²SCAN+rVV10": 45.0}, {"member": "polar orthorhombic (Pca2₁), (010)", "note": "A film that we count as having left this phase is 0.71 J/m² lower in r²SCAN+rVV10. Any faces with which it leaves its phase are passed over, so its faces needn't be those that it has at other thicknesses. Its cut leaves two unlike faces.", "r²SCAN+rVV10": 101.0}, {"member": "polar orthorhombic (Pca2₁), (100)", "note": "A film that we count as having left this phase is 0.50 J/m² lower in r²SCAN+rVV10. Any faces with which it leaves its phase are passed over, so its faces needn't be those that it has at other thicknesses.", "r²SCAN+rVV10": 76.0}]}]}